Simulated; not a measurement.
{"formula": "CaCrF4", "space_group": "I4/mcm", "property": "band gap and magnetic moments under pressure", "method": {"name": "r²SCAN+U (U = 1 eV on Cr), from cells of slightly less and more volume with the shape and atoms relaxed, at 0 K", "program": "dft", "known_error": "In our tests of r²SCAN on nine mostly stiff crystals without moments, the gap's dE/d ln V was on average 1.0 eV from the measured one and its dE/dP 7 meV per GPa, though a soft crystal's error per GPa can be many times that, and those tests say nothing of a magnet's slopes."}, "notes": ["The remaining notes are on the crystal's structure and ground state.", "In our tests on five chlorides and bromides, the gap in r²SCAN with a U was up to 1.5 eV too narrow. We have tested no fluoride, whose gap may be several eV too narrow.", "r²SCAN+U can choose the wrong magnetic order, or give one to a crystal that really has none."], "caution": "Some of these results are doubtful; see the notes after them.", "values": {"gap_slope_with_pressure_meV_per_GPa": -2.9, "gap_slope_with_log_volume_eV": 0.24, "least_direct_gap_slope_with_log_volume_eV": 0.24, "log_moment_slope_with_log_volume": 0.03, "hydrostatic_bulk_modulus_GPa": 83.8}, "structure": {"cell": {"a": 5.421, "c": 10.592}, "sites": [["Ca", "4a", 0, 0, 0.25], ["Cr", "4d", 0, 0.5, 0], ["F", "16l", 0.185, 0.685, 0.13]], "relaxed_in": "r²SCAN+U (U = 1 eV on Cr)", "starting_structure": "a calculated one from the Alexandria database"}, "ground_state": {"method": "r²SCAN+U", "program": "dft", "energy_above_hull_meV_per_atom": 0, "band_gap_eV": 3.08, "magnetic_order": "ferromagnetic", "kind_of_order_is_decided_in_this_method": false}, "notes_on_the_results": {"notes": ["With 2% less and more volume (steps of 0.02 in ln V), and the shape and atoms relaxed, in the same magnetic order, the pressure changes by +1.75 and −1.60 GPa, which is a bulk modulus of 83.8 GPa. Each 1% of volume changes a by 0.38% and c by 0.23%.", "The r²SCAN+U gap changes by −6 meV when squeezed and by +4 meV when stretched, so dE/d ln V is 0.24 eV and dE/dP is −2.9 meV per GPa.", "The gap stays direct, so the least direct gap has nearly the same slope.", "The integral of the spin density's size, which is 0.68 μB per atom, changes by −0.07% when squeezed and by +0.06% when stretched, so d ln m/d ln V is 0.03. The net moment doesn't change.", "A slope of under 1 eV in the volume is within the method's error, so even its sign is unsure.", "The remaining notes are on the crystal's structure and ground state.", "The lowest calculated mixture of competing phases rests on the fitted energy of Cr, with which that metal's compounds are usually off by 0.1 eV for each of its atoms, and seldom by over 0.3. Alloys and other metal-rich compounds of Cr are left out in r²SCAN+U, and one of them might lower the mixture.", "The magnetic order is undecided, since the lowest states are too close to rank with confidence.", "The gap depends on the order: in r²SCAN+U and on the same k-points, another state, with opposed spins and no net moment, has a gap that is 0.17 eV wider."]}, "run_times": {"this_property": ["r²SCAN+U relaxation in a fixed cell, 5 runs (12 atoms, 245 k-points, spin-polarised): from 8 s (1 step) to 28 s (3 steps) on 16 vCPUs (AMD EPYC), summing to 76 s.", "r²SCAN+U single point with band energies, 3 runs (12 atoms, 245 k-points, bands at 42 k-points, spin-polarised): 9 to 11 s each on 16 vCPUs (AMD EPYC), summing to 29 s.", "Together these used 28 vCPU-minutes."]}}